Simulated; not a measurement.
{"formula": "KInGe", "space_group": "P4/nmm", "property": "orbital make-up of the electronic states", "method": {"name": "r²SCAN, with Löwdin's projections of the states", "program": "our DFT code", "known_error": "In our tests on 61 crystals, our DFT code and VASP agreed within 0.05 eV on a centre and 1 point on a share nine times in ten, but another choice of orbitals often changes a share by 10 to 60% of itself, and typically moves a centre by 0.1 eV, or by 0.3 for an early metal's d and 0.7 for a metal's p."}, "notes": ["Our DFT code projects the states on free atoms' orbitals, made orthogonal by Löwdin's method, and our own script averages over energy, so counts and shares are approximate.", "A shell's centre is the mean energy of the middle 80% of its filled states, over all its element's atoms, and its marks are the means around their 10% and 90% points. Its count includes its share of the bonds, so a formally empty shell has one too.", "Energies are from the Fermi level, and states are counted down to −17 eV. A shell may have gaps between its marks, so its centre is a mean and needn't be a level. Weight in a distant band can pull a mark far out, and the centre too.", "Densities of states are of both spins, and are converged to about 5%, except beside narrow peaks and in dips. Those at the Fermi level are averaged over about 0.1 eV, so beside a steep edge they take in its tail.", "The empty d shell of K isn't projected on, though those of Ca, Sr and Ba are. So the other atoms' figures take in part of that weight, and can read up to about a fifth higher than they would beside one of those three.", "The rest of the states lies in shells that aren't named, such as most elements' outer s, or in no orbital, as between the atoms. Most metals' empty p shells aren't projected on, so their neighbours' counts and shares take in part of that weight.", "These states are calculated without spin–orbit coupling, which would split In 5p."], "structure": {"origin_choice": 2, "cell": {"a": 4.612, "c": 8.24}, "sites": [["K", "2c", 0.25, 0.25, 0.3473], ["In", "2a", 0.75, 0.25, 0], ["Ge", "2c", 0.25, 0.25, 0.7939]], "relaxed_in": "r²SCAN", "starting_structure": "a calculated one from the Alexandria database"}, "values": {"filled_shells": {"K 3p": {"electrons_per_atom": 6.0, "centre_eV": -15.27, "lower_mark_eV": -15.4, "upper_mark_eV": -15.1}, "In 5s": {"electrons_per_atom": 1.1, "centre_eV": -5.59, "lower_mark_eV": -9.8, "upper_mark_eV": -2.2}, "In 5p": {"electrons_per_atom": 1.9, "centre_eV": -4.02, "lower_mark_eV": -9.1, "upper_mark_eV": -1.0}, "Ge 4s": {"electrons_per_atom": 1.5, "centre_eV": -7.72, "lower_mark_eV": -9.8, "upper_mark_eV": -3.9}, "Ge 4p": {"electrons_per_atom": 3.1, "centre_eV": -2.09, "lower_mark_eV": -5.4, "upper_mark_eV": -0.6}}, "states_at_the_fermi_level_per_eV_per_atom": 0.19, "mean_states_per_eV_per_atom_in_ranges_from_the_fermi_level": {"−1.5 to 0 eV": 0.44, "−0.3 to 0 eV": 0.22, "0 to 0.3 eV": 0.19, "0 to 1.5 eV": 0.18}, "shares_at_the_fermi_level_percent": {"Ge 4p": 71, "In 5p": 13, "In 5s": 9, "Ge 4s": 1, "the rest": 5}, "states_at_the_fermi_level_per_eV_per_atom_of_its_element": {"In 5s": 0.055, "In 5p": 0.078, "Ge 4s": 0.008, "Ge 4p": 0.41}}, "ground_state": {"method": "r²SCAN", "program": "our DFT code", "energy_above_hull_meV_per_atom": 16, "magnetic_order": "none"}, "notes_on_the_results": {"notes": ["Within 1.5 eV of the Fermi level the density of states, per eV and atom and averaged over about 0.1 eV, is highest (0.71) at the lower end of that range. Within 1.5 eV of the Fermi level it is lowest (0.10) at +0.55 eV."]}, "run_times": {"this_property": ["Our DFT code, r²SCAN single point with density of states (6 atoms, 320 k-points, 1,568-point k-mesh for the density of states): 67 s on 4 vCPUs (Intel Xeon)."]}}